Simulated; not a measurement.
{"formula": "Ba3SrMg2Si4O14", "space_group": "Cm", "property": "orbital make-up of the electronic states", "method": {"name": "r²SCAN, with Löwdin's projections of the states", "program": "our DFT code", "known_error": "In our tests on 61 crystals, our DFT code and VASP agreed within 0.05 eV on a centre and 1 point on a share nine times in ten, but another choice of orbitals often changes a share by 10 to 60% of itself, and typically moves a centre by 0.1 eV, or by 0.3 for an early metal's d and 0.7 for a metal's p."}, "notes": ["Our DFT code projects the states on free atoms' orbitals, made orthogonal by Löwdin's method, and our own script averages over energy, so counts and shares are approximate.", "A shell's centre is the mean energy of the middle 80% of its filled states, over all its element's atoms, and its marks are the means around their 10% and 90% points. Its count includes its share of the bonds, so a formally empty shell has one too.", "What a shell has below the lowest energy that is counted, as in the 2s bands of N, O and F, is left out, so its count can be short.", "Energies are from the valence-band top, and states are counted down to −12 eV, or −17 for Ba 5p. A shell may have gaps between its marks, so its centre is a mean and needn't be a level. Weight in a distant band can pull a mark far out, and the centre too.", "The shares of the highest filled and the lowest empty state are means over any states that are degenerate with them. Those within 0.3 eV can differ, since a flatter band nearby can outweigh that state.", "The empty d shells of Ba and Sr are projected on for the shares, and not for the counts.", "The d shells of Ba and Sr are wide enough to take in part of the neighbours' states, so their weight in the filled states can be too high.", "These states are calculated without spin–orbit coupling, which would split Ba 5p.", "The remaining notes are on the crystal's structure and ground state.", "The gap in r²SCAN is typically 20 to 30% too narrow, by our tests."], "caution": "Some of these results are doubtful; see the notes after them.", "values": {"filled_shells": {"Ba 5p": {"electrons_per_atom": 5.9, "centre_eV": -9.85, "lower_mark_eV": -10.0, "upper_mark_eV": -8.6}, "Si 3p": {"electrons_per_atom": 0.9, "centre_eV": -3.39, "lower_mark_eV": -5.9, "upper_mark_eV": -1.5}, "O 2p": {"electrons_per_atom": 5.3, "centre_eV": -1.83, "lower_mark_eV": -4.6, "upper_mark_eV": -0.3}}, "shares_within_0.3_eV_of_the_valence_band_top_percent": {"O 2p": 95, "Ba 5d": 2, "Sr 4d": 1, "the rest": 3}, "shares_within_0.3_eV_of_the_conduction_band_bottom_percent": {"Ba 5d": 10, "O 2p": 4, "Sr 4d": 1, "Si 3p": 1, "the rest": 84}, "shares_of_the_highest_filled_state_percent": {"O 2p": 97, "the rest": 2}, "shares_of_the_lowest_empty_state_percent": {"Ba 5d": 8, "O 2p": 2, "Sr 4d": 1, "the rest": 88}}, "structure": {"cell": {"a": 11.496, "b": 11.617, "c": 5.345, "beta": 90.53}, "sites": [["Ba", "2a", 0, 0, 0], ["Ba", "4b", 0.1613, 0.3345, 0.9776], ["Sr", "2a", 0.3289, 0, 0.9949], ["Mg", "4b", 0.413, 0.2492, 0.4835], ["Si", "2a", 0.5185, 0, 0.4359], ["Si", "2a", 0.7974, 0, 0.4444], ["Si", "4b", 0.1694, 0.1354, 0.5338], ["O", "2a", 0.1695, 0, 0.6394], ["O", "2a", 0.5114, 0, 0.7358], ["O", "2a", 0.6583, 0, 0.3515], ["O", "2a", 0.8015, 0, 0.7447], ["O", "4b", 0.0522, 0.191, 0.6547], ["O", "4b", 0.173, 0.1354, 0.2332], ["O", "4b", 0.2819, 0.191, 0.6767], ["O", "4b", 0.3521, 0.3863, 0.3103], ["O", "4b", 0.4649, 0.1132, 0.2949]], "relaxed_in": "r²SCAN", "starting_structure": "a calculated one from the Materials Project"}, "ground_state": {"method": "r²SCAN", "program": "our DFT code", "energy_above_hull_meV_per_atom": 1, "magnetic_order": "none"}, "notes_on_the_results": {"notes": ["The highest energy at which Ba 5p holds most of the states is −9.62 eV, and the next band begins 2.35 eV above that.", "The rest of the states lies in shells that aren't named, such as most elements' outer s, or in no orbital, as between the atoms. At the conduction-band bottom it is so large that the named shells are a poor description. Most metals' empty p shells aren't projected on, so their neighbours' counts and shares take in part of that weight."]}, "run_times": {"this_property": ["Our DFT code, r²SCAN single point with density of states, 2 runs (24 atoms, 45 k-points, 539-point k-mesh for the density of states): 77 to 91 s each on 16 vCPUs (AMD EPYC).", "Of these, the runs added for the analysis of the shells (methods run: r²SCAN) used 24 vCPU-minutes.", "Of these, the runs added for the analysis of the band edges (methods run: r²SCAN) used 21 vCPU-minutes.", "A calculation may also rest on runs that weren't added for it."]}}